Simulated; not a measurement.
{"formula": "CeSe4Br6", "space_group": "P-1", "property": "relaxed structure and formation energy", "method": {"name": "r²SCAN+rVV10", "program": "dft", "known_error": "On crystals of molecules or chains in our tests, it missed measured formation enthalpies by 0.07 eV per atom and volumes by 3% on average. Its competing phases and elements may have used any of our builds. Put on one zero, their energies agreed within 0.13 meV per atom in nine of ten, but about one magnetic run in fifty ended in another state."}, "notes": ["The hull is built from a list of measured and predicted phases of these elements, in the same method. Most of those were relaxed by a learned potential and then loosely by DFT, which in a few left the potential's cell as it was.", "The cohesive energy is relative to free atoms, and not to free molecules.", "A label such as Se1 counts that element's sites, in the structure's order.", "The formation energy is relative to fcc Ce, trigonal Se and solid Br₂.", "Our list of phases has no other structure of this formula, so none was compared.", "r²SCAN leaves the 4f electron of trivalent Ce at the Fermi level, which can make an insulator a metal. A partly filled 4f shell has several states in r²SCAN, and a calculation can end in one that is up to 0.1 eV per atom above the lowest."], "caution": "Some of these results are doubtful; see the notes after them.", "structure": {"cell": {"a": 6.767, "b": 7.007, "c": 7.704, "alpha": 93, "beta": 99.53, "gamma": 100.06}, "sites": [["Ce", "1a", 0, 0, 0], ["Se", "2i", 0.3025, 0.5413, 0.3613], ["Se", "2i", 0.37, 0.2879, 0.5295], ["Br", "2i", 0.0757, 0.8226, 0.6854], ["Br", "2i", 0.1941, 0.3538, 0.9209], ["Br", "2i", 0.3676, 0.934, 0.1899]], "relaxed_in": "r²SCAN+rVV10", "before_relaxation": {"source": "a calculated one from the Alexandria database", "space_group": "P-1", "cell": {"a": 7.425, "b": 7.44, "c": 7.742, "alpha": 92.82, "beta": 104.5, "gamma": 97.28}, "sites": [["Ce", "1a", 0, 0, 0], ["Se", "2i", 0.3116, 0.549, 0.351], ["Se", "2i", 0.3795, 0.3026, 0.5216], ["Br", "2i", 0.0309, 0.7955, 0.6921], ["Br", "2i", 0.1736, 0.3112, 0.8981], ["Br", "2i", 0.3567, 0.9259, 0.1937]]}}, "values": {"formation_energy_eV_per_atom": -0.833, "energy_above_hull_meV_per_atom": 14, "cohesive_energy_eV_per_atom": 3.02, "band_gap_eV": 1.07, "gap_is_direct": false, "least_direct_gap_eV": 1.1, "density_g_per_cm3": 4.39, "volume_Å3_per_atom": 32.13, "magnetic_order": "none", "dimensions_of_bonding": 0, "is_polar": false, "nearest_neighbours_Å": {"Se–Se": 2.32, "Ce–Br": 2.74}, "neighbours": {"Ce": "6 Br (2 at 2.74, 2 at 2.79 and 2 at 2.83 Å) [CeBr₆ octahedron]", "Se1": "2 Se at 2.32 Å (90° apart) and 1 Br at 3.11 Å", "Se2": "2 Se at 2.32 Å (90° apart) and 2 Br at 3.14 and 3.21 Å", "Br1": "1 Ce at 2.83 Å and 1 Se at 3.14 Å", "Br2": "1 Ce at 2.74 Å", "Br3": "1 Ce at 2.79 Å and 1 Se at 3.11 Å"}, "lowest_mixture_of_other_formulas": [{"formula": "CeBr3", "space_group": "P6_3/m", "share_of_atoms": 0.364, "formation_energy_eV_per_atom": -2.185, "structure_is_from": "the Materials Project"}, {"formula": "SeBr4", "space_group": "C2/c", "share_of_atoms": 0.341, "formation_energy_eV_per_atom": -0.154, "structure_is_by_analogy": true}, {"formula": "Se", "share_of_atoms": 0.295}], "energy_above_that_mixture_meV_per_atom": 14}, "notes_on_the_results": {"notes": ["DFT reaches this structure both by itself and after a learned potential has taken the relaxation's first steps. No distortion of lower symmetry was looked for, except any that an order of spins or orbitals brings, so the crystal may be unstable against one.", "The strongest bonds, judged by their lengths, form separate CeBr₆ and Se₄ groups, and the shortest contact between those is Se–Br at 3.11 Å.", "No moments survive from a start with parallel spins.", "The band gap is indirect, from a point near k = (0.13, 0.06, −0.41) to the zone-boundary point k = (0.5, −0.5, 0). The least direct gap lies at the zone-boundary point k = (0.5, −0.5, 0). Here k is in the reciprocal axes of the conventional cell.", "In our tests on crystals of molecules, so narrow a gap in r²SCAN+rVV10 was typically 25 to 40% narrower than HSE06's, which may itself be too narrow.", "Its Ce comes out tetravalent, with no moment, which is doubtful in a compound without N, O, F or Cl: in our tests Ce was trivalent in all 30 such compounds that had a gap and a measured structure, though most of their formulas ask for that. So the real crystal, if it exists, may have moments on Ce, and then a narrower gap or none, whatever the method's usual error."]}, "run_times": {"relaxation_and_ground_state": ["The learned potential PET-MAD, first guess at the structure, which DFT may not use (11 atoms): 7 s on 4 vCPUs (AMD EPYC).", "r²SCAN+rVV10 single point, 2 runs (11 atoms, spin-polarised): 9 s (36 k-points) and 9 s (3×3×3 k-mesh) on 16 vCPUs (Intel Xeon).", "r²SCAN+rVV10 relaxation, 4 runs (11 atoms): from 10 s (3×3×3 k-mesh, 7 steps) to 24 s (36 k-points, 10 steps) on 16 vCPUs (Intel Xeon), summing to 75 s.", "r²SCAN+rVV10 single point with band energies, 3 runs (11 atoms, 36 k-points): from 9 s (bands at 23 k-points) to 18 s (bands at 113 k-points) on 16 vCPUs (Intel Xeon), summing to 38 s.", "Together these used 35 vCPU-minutes."]}}